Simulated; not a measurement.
{"formula": "Ba2Pt4AgIn3", "space_group": "P-4m2", "property": "orbital make-up of the electronic states", "method": {"name": "r²SCAN, with Löwdin's projections of the states", "program": "our DFT code", "known_error": "In our tests on 61 crystals, our DFT code and VASP agreed within 0.05 eV on a centre and 1 point on a share nine times in ten, but another choice of orbitals often changes a share by 10 to 60% of itself, and typically moves a centre by 0.1 eV, or by 0.3 for an early metal's d and 0.7 for a metal's p."}, "notes": ["Our DFT code projects the states on free atoms' orbitals, made orthogonal by Löwdin's method, and our own script averages over energy, so counts and shares are approximate.", "A shell's centre is the mean energy of the middle 80% of its filled states, over all its element's atoms, and its marks are the means around their 10% and 90% points. Its count includes its share of the bonds, so a formally empty shell has one too.", "Energies are from the Fermi level, and states are counted down to −12 eV, or −17 for Ba 5p, In 5s and In 5p. A shell may have gaps between its marks, so its centre is a mean and needn't be a level. Weight in a distant band can pull a mark far out, and the centre too.", "Densities of states are of both spins, and are converged to about 5%, except beside narrow peaks and in dips. Those at the Fermi level are averaged over about 0.1 eV, so beside a steep edge they take in its tail.", "The rest of the states lies in shells that aren't named, such as most elements' outer s, or in no orbital, as between the atoms. Most metals' empty p shells aren't projected on, so their neighbours' counts and shares take in part of that weight.", "The empty d shell of Ba is projected on for the shares, and not for the counts.", "The d shell of Ba is wide enough to take in part of the neighbours' states, so its weight at the Fermi level can be too high.", "These states are calculated without spin–orbit coupling, which would split Ba 5p, In 5p and Pt 5d."], "structure": {"cell": {"a": 4.727, "c": 10.798}, "sites": [["Ba", "2g", 0, 0.5, 0.2468], ["Pt", "1a", 0, 0, 0], ["Pt", "1b", 0.5, 0.5, 0], ["Pt", "2g", 0, 0.5, 0.6338], ["Ag", "1c", 0.5, 0.5, 0.5], ["In", "1d", 0, 0, 0.5], ["In", "2g", 0, 0.5, 0.881]], "relaxed_in": "r²SCAN", "starting_structure": "a calculated one from the Alexandria database"}, "values": {"filled_shells": {"Ba 5p": {"electrons_per_atom": 6.0, "centre_eV": -13.53, "lower_mark_eV": -13.6, "upper_mark_eV": -13.0}, "Pt 5d": {"electrons_per_atom": 9.2, "centre_eV": -2.81, "lower_mark_eV": -4.2, "upper_mark_eV": -1.7}, "Ag 4d": {"electrons_per_atom": 9.8, "centre_eV": -4.51, "lower_mark_eV": -5.0, "upper_mark_eV": -2.5}, "In 5s": {"electrons_per_atom": 1.4, "centre_eV": -5.77, "lower_mark_eV": -7.5, "upper_mark_eV": -1.3}, "In 5p": {"electrons_per_atom": 2.2, "centre_eV": -3.03, "lower_mark_eV": -6.5, "upper_mark_eV": -0.4}}, "states_at_the_fermi_level_per_eV_per_atom": 0.47, "mean_states_per_eV_per_atom_in_ranges_from_the_fermi_level": {"−1.5 to 0 eV": 0.39, "−0.3 to 0 eV": 0.44, "0 to 0.3 eV": 0.47, "0 to 1.5 eV": 0.51}, "shares_at_the_fermi_level_percent": {"In 5p": 37, "Pt 5d": 21, "Ba 5d": 18, "In 5s": 6, "Ag 4d": 1, "the rest": 16}, "states_at_the_fermi_level_per_eV_per_atom_of_its_element": {"Ba 5d": 0.43, "Pt 5d": 0.25, "Ag 4d": 0.05, "In 5s": 0.096, "In 5p": 0.58}}, "ground_state": {"method": "r²SCAN", "program": "our DFT code", "energy_above_hull_meV_per_atom": 38, "magnetic_order": "none"}, "notes_on_the_results": {"notes": ["Within 1.5 eV of the Fermi level the density of states, per eV and atom and averaged over about 0.1 eV, is highest (0.74) at the lower end of that range. Within 1.5 eV of the Fermi level it is lowest (0.28) at −1.20 eV."]}, "run_times": {"this_property": ["Our DFT code, r²SCAN single point with density of states, 2 runs (10 atoms, 256 k-points, 1,176-point k-mesh for the density of states): 43 s each on 16 vCPUs (AMD EPYC).", "Of these, the runs added for the analysis of the shells (methods run: r²SCAN) used 11 vCPU-minutes.", "Of these, the runs added for the analysis of the Fermi level (methods run: r²SCAN) used 11 vCPU-minutes.", "A calculation may also rest on runs that weren't added for it."]}}